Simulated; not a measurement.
{"material": "amorphous Sc₀.₆Ta₀.₄O₁.₉ on 4H-SiC", "family": "amorphous insulators on GaN and silicon carbide", "design": {"channel": "4H-SiC", "host": "Sc", "guest": "Ta", "share": 0.4, "nitrogen": 0}, "what": "one cell of amorphous Sc₀.₆Ta₀.₄O₁.₉", "formula": "Sc22Ta14O68", "method": "Quenched from the melt with the learned potential PET-MAD, which also gave the vibrations, and relaxed with its cell in r²SCAN (our DFT code). The gap with vibrations is from one snapshot, so its difference from the gap at rest is noisy. A gap is at Γ. It passes over one filled level for every 20 anions, and up to as many empty ones that are spread over fewer than ten atoms. The optical permittivity is from r²SCAN in VASP.", "check_against_measurements": {"summary": "Barriers for holes were compared with 18 photoemission values from three groups, mostly of simple oxides on GaN. A change of insulator within one group's values was 0.63 eV off, against 1.03 eV for predicting no change, but among the metal oxides alone it was hardly better than predicting no change. Barriers for electrons failed the same check (1.6 eV off, no better than no change), and oxynitrides, the interface's own dipole and the other properties are unchecked.", "properties": {"barrier for holes": {"bar": "missed, with an error in a change of 0.63 eV, where 0.5 was allowed and predicting no change gives 1.03", "least_change_taken_as_resolved": "0.65 eV"}}, "failed": {"barrier for electrons": "an error in a change of 1.63 eV, against a bar of 0.50 and 1.60 for predicting no change"}}, "known_limit": "Against 12 measured cases on GaN and SiC, ten of this method's conduction edges were within about 0.8 eV, as often high as low. MgO's was about 3 eV too low, and that of an oxide of Al and Ti 1.5 eV too high. So a change in the barrier for electrons between insulators was no better than predicting none.", "caveats": ["By our own rule, a cell is partly crystallised if its cations' strongest Bragg peak is over half a perfect crystal's. Glassy ones have 0.15 to 0.4 of it, and some lie between.", "The hybrid's gaps of these glasses can miss those of real films by about 2 eV either way. Silica's is 9.9 eV against a measured 8.9 (Afanas'ev and Stesmans, 2000), and MgO's barriers on GaN are 2.3 eV for holes and 0.1 for electrons, against a measured 1.2 and 2.8 (Supardan and colleagues, 2019)."], "quench_ps": 13.8, "partly_crystallised": false, "density_g_cm3": 5.42, "optical_permittivity_zz": 4.132, "gap_ev": {"r2scan": 4.168, "hse06": 5.255, "dielectric_dependent_pbe0": 5.951, "dielectric_dependent_pbe0_with_vibrations": 6.022}, "cations": {"Sc": {"anions_around": 5.818, "median_bond_angstrom": 2.107}, "Ta": {"anions_around": 5.714, "median_bond_angstrom": 1.968}}, "largest_force_left_ev_angstrom": 0.051, "structure_from_learned_potential": {"lattice_angstrom": [[11.371, 0.0, 0.0], [0.0, 11.371, 0.0], [0.0, 0.0, 11.371]], "sites_fractional": [["O", 0.8795, 0.0169, 0.6374], ["Sc", 0.6792, 0.4118, 0.8908], ["Sc", 0.7363, 0.0482, 0.2168], ["O", 0.6202, 0.6175, 0.1024], ["Sc", 0.2507, 0.4301, 0.3029], ["O", 0.5324, 0.4007, 0.0147], ["O", 0.6413, 0.5678, 0.7937], ["Sc", 0.9452, 0.101, 0.9284], ["O", 0.5184, 0.1408, 0.9017], ["O", 0.9921, 0.2727, 0.993], ["Sc", 0.4028, 0.187, 0.3158], ["O", 0.0646, 0.1687, 0.5212], ["O", 0.4491, 0.8413, 0.0856], ["O", 0.3286, 0.0462, 0.4426], ["Ta", 0.2408, 0.519, 0.5737], ["Sc", 0.4811, 0.0537, 0.5402], ["O", 0.7965, 0.8382, 0.4842], ["O", 0.7987, 0.2184, 0.5321], ["Sc", 0.0579, 0.0421, 0.6598], ["O", 0.2494, 0.3489, 0.1515], ["O", 0.6973, 0.2901, 0.7584], ["Sc", 0.6158, 0.7844, 0.1655], ["O", 0.3827, 0.1057, 0.1623], ["O", 0.627, 0.09, 0.6623], ["O", 0.73, 0.8057, 0.7329], ["O", 0.9345, 0.6387, 0.4116], ["O", 0.6197, 0.1331, 0.1043], ["O", 0.323, 0.7878, 0.4825], ["O", 0.1176, 0.4238, 0.8718], ["O", 0.9826, 0.4014, 0.6505], ["Ta", 0.1225, 0.74, 0.2159], ["Ta", 0.6476, 0.8038, 0.4254], ["Ta", 0.5504, 0.2945, 0.6709], ["O", 0.7509, 0.3285, 0.0329], ["O", 0.0254, 0.9786, 0.8292], ["O", 0.116, 0.4488, 0.4471], ["O", 0.1624, 0.9167, 0.5774], ["Ta", 0.9783, 0.525, 0.5244], ["O", 0.2013, 0.1266, 0.7174], ["Sc", 0.4562, 0.2317, 0.0513], ["O", 0.1063, 0.6154, 0.5983], ["O", 0.7698, 0.0736, 0.8685], ["O", 0.878, 0.4231, 0.4246], ["O", 0.9105, 0.9757, 0.2762], ["O", 0.3155, 0.9725, 0.9509], ["Ta", 0.4102, 0.8154, 0.9188], ["Sc", 0.178, 0.3186, 0.0028], ["O", 0.9334, 0.2045, 0.7733], ["Ta", 0.0287, 0.0664, 0.202], ["Sc", 0.4556, 0.5803, 0.799], ["Sc", 0.233, 0.223, 0.561], ["O", 0.5112, 0.3114, 0.2373], ["Ta", 0.2255, 0.911, 0.4233], ["Ta", 0.8719, 0.2938, 0.1303], ["O", 0.4116, 0.5326, 0.2244], ["Sc", 0.8996, 0.8056, 0.3511], ["O", 0.6761, 0.4632, 0.2815], ["O", 0.7872, 0.229, 0.2777], ["Ta", 0.976, 0.3713, 0.8119], ["Ta", 0.7207, 0.6563, 0.676], ["O", 0.0882, 0.0452, 0.0464], ["O", 0.4879, 0.4029, 0.7716], ["O", 0.3362, 0.5347, 0.4402], ["O", 0.2883, 0.8274, 0.2717], ["Ta", 0.6422, 0.0402, 0.968], ["Sc", 0.3125, 0.9519, 0.1371], ["O", 0.3345, 0.6141, 0.6747], ["O", 0.8654, 0.5978, 0.6383], ["Sc", 0.6464, 0.304, 0.3718], ["O", 0.8742, 0.109, 0.098], ["O", 0.1682, 0.0149, 0.2756], ["Sc", 0.5855, 0.9037, 0.7161], ["Sc", 0.3695, 0.6742, 0.3336], ["O", 0.0841, 0.8213, 0.3637], ["Sc", 0.149, 0.9082, 0.9237], ["Sc", 0.9403, 0.2567, 0.428], ["Sc", 0.3488, 0.1108, 0.8105], ["O", 0.5579, 0.9115, 0.8949], ["O", 0.4083, 0.6542, 0.9472], ["O", 0.4787, 0.76, 0.7597], ["O", 0.6459, 0.9277, 0.3063], ["Sc", 0.8352, 0.5536, 0.2857], ["O", 0.5855, 0.3677, 0.5342], ["O", 0.1985, 0.6036, 0.2526], ["Ta", 0.7908, 0.1418, 0.6768], ["O", 0.0156, 0.2208, 0.2551], ["O", 0.2918, 0.2863, 0.4017], ["O", 0.4158, 0.1951, 0.6433], ["O", 0.5482, 0.1566, 0.4133], ["Sc", 0.3195, 0.8064, 0.6637], ["O", 0.9191, 0.4406, 0.1787], ["O", 0.2481, 0.3751, 0.6438], ["O", 0.1677, 0.8195, 0.0762], ["O", 0.8516, 0.4575, 0.8645], ["O", 0.7501, 0.7208, 0.2895], ["O", 0.6326, 0.6634, 0.5389], ["O", 0.9666, 0.7074, 0.1937], ["Ta", 0.552, 0.4802, 0.1639], ["O", 0.7034, 0.9241, 0.0795], ["O", 0.4063, 0.9656, 0.6978], ["O", 0.5282, 0.7325, 0.3181], ["O", 0.2566, 0.8015, 0.8292], ["O", 0.3104, 0.2297, 0.9395], ["O", 0.5566, 0.893, 0.5362]]}, "structure_after_r2scan": {"lattice_angstrom": [[11.341, -0.169, 0.099], [-0.169, 11.183, 0.649], [0.099, 0.649, 11.177]], "sites_fractional": [["O", 0.8769, 0.0143, 0.6438], ["Sc", 0.7085, 0.4111, 0.879], ["Sc", 0.7359, 0.0693, 0.2227], ["O", 0.6431, 0.6336, 0.1245], ["Sc", 0.2169, 0.4244, 0.2786], ["O", 0.5496, 0.433, 0.9814], ["O", 0.6613, 0.567, 0.7835], ["Sc", 0.9549, 0.0943, 0.9295], ["O", 0.5266, 0.1554, 0.8752], ["O", 0.0096, 0.2828, 0.9637], ["Sc", 0.4062, 0.1939, 0.3024], ["O", 0.08, 0.1299, 0.5097], ["O", 0.4409, 0.8331, 0.1118], ["O", 0.3325, 0.0484, 0.4532], ["Ta", 0.2435, 0.5071, 0.6201], ["Sc", 0.4902, 0.0628, 0.5429], ["O", 0.7801, 0.8184, 0.5126], ["O", 0.8165, 0.2242, 0.5138], ["Sc", 0.0571, 0.0158, 0.6718], ["O", 0.1981, 0.4041, 0.1128], ["O", 0.7147, 0.2923, 0.7536], ["Sc", 0.6118, 0.7964, 0.1802], ["O", 0.3865, 0.1043, 0.1582], ["O", 0.6348, 0.0942, 0.6628], ["O", 0.7376, 0.8, 0.7434], ["O", 0.9646, 0.647, 0.3301], ["O", 0.6176, 0.1449, 0.0919], ["O", 0.3283, 0.7845, 0.5074], ["O", 0.1308, 0.445, 0.8069], ["O", 0.9597, 0.396, 0.6167], ["Ta", 0.1122, 0.7467, 0.2602], ["Ta", 0.6283, 0.8053, 0.4395], ["Ta", 0.5533, 0.2838, 0.6895], ["O", 0.7781, 0.3099, 0.0138], ["O", 0.0145, 0.955, 0.848], ["O", 0.047, 0.3914, 0.3889], ["O", 0.1724, 0.8945, 0.6127], ["Ta", 0.9643, 0.5106, 0.4724], ["O", 0.1987, 0.1021, 0.7261], ["Sc", 0.4618, 0.2393, 0.0299], ["O", 0.1129, 0.5769, 0.5452], ["O", 0.777, 0.0712, 0.8666], ["O", 0.8163, 0.463, 0.4055], ["O", 0.8956, 0.0144, 0.3296], ["O", 0.3163, 0.9637, 0.9596], ["Ta", 0.4119, 0.799, 0.9477], ["Sc", 0.1851, 0.3417, 0.9651], ["O", 0.9473, 0.1996, 0.7623], ["Ta", 0.0216, 0.0379, 0.2022], ["Sc", 0.4823, 0.5642, 0.8311], ["Sc", 0.2415, 0.2023, 0.5489], ["O", 0.4552, 0.3307, 0.1755], ["Ta", 0.2246, 0.9066, 0.4486], ["Ta", 0.8977, 0.3072, 0.1219], ["O", 0.3967, 0.5391, 0.2355], ["Sc", 0.8932, 0.8209, 0.3734], ["O", 0.6395, 0.4424, 0.2578], ["O", 0.8027, 0.242, 0.2658], ["Ta", 0.9835, 0.3737, 0.7829], ["Ta", 0.7447, 0.6691, 0.6568], ["O", 0.0981, 0.0348, 0.0453], ["O", 0.4835, 0.4012, 0.7613], ["O", 0.3449, 0.5253, 0.4897], ["O", 0.2712, 0.82, 0.2988], ["Ta", 0.6438, 0.048, 0.9665], ["Sc", 0.3034, 0.9542, 0.1459], ["O", 0.33, 0.5998, 0.7258], ["O", 0.8784, 0.6128, 0.5809], ["Sc", 0.6858, 0.3161, 0.3961], ["O", 0.8826, 0.1014, 0.0985], ["O", 0.1688, 0.0103, 0.2822], ["Sc", 0.5956, 0.8977, 0.7328], ["Sc", 0.3596, 0.6579, 0.3587], ["O", 0.0761, 0.8209, 0.4144], ["Sc", 0.1469, 0.8907, 0.9423], ["Sc", 0.9675, 0.2194, 0.4021], ["Sc", 0.3465, 0.1003, 0.8128], ["O", 0.5561, 0.913, 0.913], ["O", 0.4364, 0.6315, 0.996], ["O", 0.4844, 0.7517, 0.7923], ["O", 0.6362, 0.9397, 0.316], ["Sc", 0.7819, 0.5677, 0.2472], ["O", 0.5973, 0.3562, 0.5424], ["O", 0.1879, 0.6017, 0.2952], ["Ta", 0.8012, 0.1468, 0.6725], ["O", 0.0283, 0.213, 0.225], ["O", 0.2848, 0.2845, 0.3795], ["O", 0.4162, 0.1923, 0.6398], ["O", 0.5573, 0.1743, 0.396], ["Sc", 0.3284, 0.7964, 0.6899], ["O", 0.8958, 0.4644, 0.1518], ["O", 0.2209, 0.3436, 0.6315], ["O", 0.1705, 0.7941, 0.101], ["O", 0.8757, 0.4735, 0.834], ["O", 0.7467, 0.7365, 0.3055], ["O", 0.6139, 0.6581, 0.5592], ["O", 0.981, 0.8606, 0.2042], ["Ta", 0.5224, 0.4982, 0.1409], ["O", 0.7052, 0.9373, 0.0916], ["O", 0.4126, 0.9602, 0.7126], ["O", 0.5197, 0.7306, 0.3376], ["O", 0.2634, 0.7806, 0.8656], ["O", 0.3143, 0.2373, 0.9306], ["O", 0.5551, 0.8962, 0.5517]]}, "run_times": ["r²SCAN and HSE06 on the channel's crystal in our DFT code (8 atoms): 8 s on 16 vCPUs (Intel Xeon).", "melt, quench and vibrations of the glass with PET-MAD, 6 runs (104 atoms): 848 to 2,731 s each on 4 vCPUs (AMD EPYC, Intel Xeon).", "r²SCAN relaxation of the glass in our DFT code, 6 runs (104 atoms): 116 to 658 s each on 16 vCPUs (AMD EPYC, Intel Xeon).", "levels of the glass in our DFT code, once with HSE06 and twice with dielectric-dependent PBE0, 6 runs (104 atoms): 251 to 586 s each on 16 vCPUs (AMD EPYC, Intel Xeon).", "melt and quench of the insulator on the channel with PET-MAD, 10 runs (273 atoms): 531 to 1,534 s each on 16 vCPUs (AMD EPYC, Intel Xeon).", "r²SCAN relaxation of the stack in our DFT code, 10 runs (369 atoms): 210 to 668 s each on 16 vCPUs (Intel Xeon)."]}